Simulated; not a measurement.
{"formula": "NaScGa2Cl6", "space_group": "P2_1/c", "property": "relaxed structure and formation energy", "method": {"name": "r²SCAN+rVV10", "program": "dft"}, "notes": ["The hull is built from a list of measured and predicted phases of these elements, in the same method. Most of those were relaxed by a learned potential and then loosely by DFT, which in a few left the potential's cell as it was.", "In our tests the cohesive energies of 22 transition metals missed by 0.4 eV per atom on average, and a compound carries its elements' errors in proportion.", "A label such as Cl1 counts that element's sites, in the structure's order.", "Our list of phases has no other structure of this formula, so none was compared.", "The gap of a halide in r²SCAN+rVV10 is typically 25 to 35% too narrow, by our tests."], "structure": {"cell": {"a": 6.719, "b": 7.386, "c": 11.764, "beta": 122.63}, "sites": [["Na", "2a", 0, 0, 0], ["Sc", "2d", 0.5, 0, 0.5], ["Ga", "4e", 0.2156, 0.0787, 0.7392], ["Cl", "4e", 0.145, 0.1722, 0.4548], ["Cl", "4e", 0.2776, 0.7108, 0.4437], ["Cl", "4e", 0.3786, 0.0338, 0.2599]], "relaxed_in": "r²SCAN+rVV10", "before_relaxation": {"source": "a calculated one from the Alexandria database", "space_group": "P2_1/c", "cell": {"a": 6.911, "b": 7.579, "c": 12.1, "beta": 123.09}, "sites": [["Na", "2a", 0, 0, 0], ["Sc", "2d", 0.5, 0, 0.5], ["Ga", "4e", 0.2044, 0.0791, 0.7226], ["Cl", "4e", 0.1603, 0.176, 0.4619], ["Cl", "4e", 0.2584, 0.7259, 0.4341], ["Cl", "4e", 0.3764, 0.0461, 0.2646]]}}, "values": {"formation_energy_eV_per_atom": -1.746, "energy_above_hull_meV_per_atom": 85, "cohesive_energy_eV_per_atom": 3.67, "band_gap_eV": 3.1, "gap_is_direct": true, "least_direct_gap_eV": 3.1, "density_g_per_cm3": 2.84, "volume_Å3_per_atom": 24.58, "magnetic_order": "none", "dimensions_of_bonding": 3, "is_polar": false, "nearest_neighbours_Å": {"Sc–Cl": 2.48, "Na–Cl": 2.74, "Ga–Cl": 2.85}, "neighbours": {"Na": "6 Cl (2 at 2.74 and 4 at 2.77 Å) [NaCl₆ octahedron, angles 85 to 95°]", "Sc": "6 Cl (2 at 2.48 and 4 at 2.49 Å) [ScCl₆ octahedron]", "Ga": "7 Cl at 2.85 to 3.37 Å [1 more Cl at 3.57 Å]", "Cl1": "1 Sc at 2.49 Å, 1 Na at 2.77 Å and 3 Ga (1 at 2.92, 1 at 3.19 and 1 at 3.37 Å)", "Cl2": "1 Sc at 2.48 Å, 1 Na at 2.77 Å and 2 Ga at 3.07 and 3.22 Å", "Cl3": "1 Sc at 2.49 Å, 1 Na at 2.74 Å and 2 Ga at 2.85 and 3.03 Å"}, "shortest_distances_of_other_pairs_Å": {"Na–Ga": 3.91}, "lowest_mixture_of_other_formulas": [{"formula": "NaGaCl3", "space_group": "P2_1/m", "share_of_atoms": 0.5, "formation_energy_eV_per_atom": -1.655, "structure_is_by_analogy": true}, {"formula": "ScCl3", "space_group": "R-3", "share_of_atoms": 0.4, "formation_energy_eV_per_atom": -2.51, "structure_is_from": "the Materials Project"}, {"formula": "Ga", "share_of_atoms": 0.1}], "energy_above_that_mixture_meV_per_atom": 85}, "notes_on_the_results": {"notes": ["DFT reaches this structure both by itself and after a learned potential has taken the relaxation's first steps. No distortion of lower symmetry was looked for, except any that an order of spins or orbitals brings, so the crystal may be unstable against one.", "Through its 6 Cl, Na shares faces with 2 Ga, edges with 2 Ga, and corners with 6 Sc and 4 Ga. Through its 6 Cl, Sc shares edges with 6 Ga, and corners with 6 Na and 2 Ga. Through its 7 Cl, Ga shares a face with 1 Na, edges with 1 Na, 3 Sc and 3 Ga, and corners with 2 Na, 1 Sc and 4 Ga.", "The formation energy is relative to bcc Na, hcp Sc (ferromagnetic in r²SCAN+rVV10, unlike the real metal; the moments lower that metal by about 40 meV per Sc atom), α-Ga and Cl₂ molecules.", "No moments survive from a start with parallel spins.", "The band gap is direct, at the zone-boundary point k = (0.5, 0, 0). Here k is in the reciprocal axes of the conventional cell."], "on_the_method": {"known_error": "On compounds with a large volume per atom in our tests, it missed measured formation enthalpies by 0.06 eV per atom and volumes by 1.7% on average. Its competing phases and elements may have used any of our builds. Put on one zero, their energies agreed within 0.13 meV per atom in nine of ten, but about one magnetic run in fifty ended in another state."}}, "run_times": {"relaxation_and_ground_state": ["The learned potential PET-MAD, first guess at the structure, which DFT may not use (20 atoms): 13 s on 4 vCPUs (AMD EPYC).", "r²SCAN+rVV10 single point, 2 runs (20 atoms, 24 k-points, spin-polarised): 12 to 15 s each on 16 vCPUs (Intel Xeon).", "r²SCAN+rVV10 relaxation, 3 runs (20 atoms): from 10 s (24 k-points, 8 steps) to 18 s (90 k-points, 2 steps) on 16 vCPUs, summing to 42 s.", "r²SCAN+rVV10 single point with band energies, 2 runs (20 atoms, 24 k-points): 14 s (bands at 24 k-points) and 26 s (bands at 71 k-points) on 16 vCPUs (Intel Xeon).", "Together these used 30 vCPU-minutes."]}}